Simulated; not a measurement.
{"material": "amorphous Y₀.₆Hf₀.₄O₁.₇ on GaN", "family": "amorphous insulators on GaN and silicon carbide", "design": {"channel": "GaN", "host": "Y", "guest": "Hf", "share": 0.4, "nitrogen": 0}, "what": "one periodic stack of amorphous Y₀.₆Hf₀.₄O₁.₇ and GaN(0001), with two interfaces", "formula": "Ga120Hf16Y24H18N120O77", "method": "Quenched from the melt with the learned potential PET-MAD, and partly relaxed in r²SCAN with the channel's inner planes held. The barriers use this stack's line-up, HSE06 edges for the channel, and dielectric-dependent PBE0 edges for the vibrating glass. The channel is two mirrored halves, whose backs are capped with hydrogen and face each other across a gap.", "check_against_measurements": {"summary": "Barriers for holes were compared with 18 photoemission values from three groups, mostly of simple oxides on GaN. A change of insulator within one group's values was 0.63 eV off, against 1.03 eV for predicting no change, but among the metal oxides alone it was hardly better than predicting no change. Barriers for electrons failed the same check (1.6 eV off, no better than no change), and oxynitrides, the interface's own dipole and the other properties are unchecked.", "properties": {"barrier for holes": {"bar": "missed, with an error in a change of 0.63 eV, where 0.5 was allowed and predicting no change gives 1.03", "least_change_taken_as_resolved": "0.65 eV"}}, "failed": {"barrier for electrons": "an error in a change of 1.63 eV, against a bar of 0.50 and 1.60 for predicting no change"}}, "known_limit": "Against 12 measured cases on GaN and SiC, ten of this method's conduction edges were within about 0.8 eV, as often high as low. MgO's was about 3 eV too low, and that of an oxide of Al and Ti 1.5 eV too high. So a change in the barrier for electrons between insulators was no better than predicting none.", "caveats": ["By our own rule, a cell is partly crystallised if its cations' strongest Bragg peak is over half a perfect crystal's. Glassy ones have 0.15 to 0.4 of it, and some lie between.", "The hybrid's gaps of these glasses can miss those of real films by about 2 eV either way. Silica's is 9.9 eV against a measured 8.9 (Afanas'ev and Stesmans, 2000), and MgO's barriers on GaN are 2.3 eV for holes and 0.1 for electrons, against a measured 1.2 and 2.8 (Supardan and colleagues, 2019)."], "quench_ps": 13.8, "partly_crystallised": false, "strongest_bragg_peak_of_the_cations": 0.326, "barriers_ev": {"electrons": 1.634, "holes": 1.208}, "r2scan_gap_at_one_k_point_ev": 2.242, "largest_force_left_ev_angstrom": 0.124, "structure_from_learned_potential": {"lattice_angstrom": [[9.567, 5.524, 0.0], [-9.567, 5.524, 0.0], [0.0, 0.0, 47.324]], "sites_fractional": [["Ga", 0.9934, 0.4938, 0.5931], ["Ga", 0.164, 0.8361, 0.5914], ["Ga", 0.9963, 0.0048, 0.5939], ["Ga", 0.162, 0.333, 0.594], ["Ga", 0.3363, 0.6671, 0.5922], ["Ga", 0.3333, 0.1672, 0.5918], ["Ga", 0.4969, 0.4995, 0.5921], ["Ga", 0.6695, 0.8321, 0.5919], ["Ga", 0.5006, 0.9986, 0.5928], ["Ga", 0.6652, 0.3331, 0.5926], ["Ga", 0.8301, 0.6617, 0.5947], ["Ga", 0.825, 0.1631, 0.5927], ["N", 0.1655, 0.6662, 0.5808], ["N", 0.3332, 0.9996, 0.579], ["N", 0.1662, 0.1685, 0.5802], ["N", 0.329, 0.4979, 0.5793], ["N", 0.5007, 0.8326, 0.5789], ["N", 0.4983, 0.3339, 0.5789], ["N", 0.6654, 0.6626, 0.5794], ["N", 0.8316, 0.9999, 0.5785], ["N", 0.6604, 0.1661, 0.5788], ["N", 0.8317, 0.4986, 0.579], ["N", 0.9957, 0.8348, 0.5803], ["N", 0.9965, 0.3302, 0.5794], ["Ga", 0.1664, 0.6662, 0.5385], ["Ga", 0.3338, 0.0, 0.5378], ["Ga", 0.1662, 0.1669, 0.5384], ["Ga", 0.3325, 0.4993, 0.538], ["Ga", 0.5005, 0.8336, 0.5379], ["Ga", 0.5001, 0.3334, 0.5379], ["Ga", 0.667, 0.666, 0.5382], ["Ga", 0.8334, 0.0002, 0.5379], ["Ga", 0.666, 0.1668, 0.5379], ["Ga", 0.8332, 0.5001, 0.5381], ["Ga", 0.9985, 0.8335, 0.5386], ["Ga", 0.9997, 0.3328, 0.5383], ["N", 0.0, 0.5, 0.5245], ["N", 0.1667, 0.8333, 0.5245], ["N", 0.0, 0.0, 0.5245], ["N", 0.1667, 0.3333, 0.5245], ["N", 0.3333, 0.6667, 0.5245], ["N", 0.3333, 0.1667, 0.5245], ["N", 0.5, 0.5, 0.5245], ["N", 0.6667, 0.8333, 0.5245], ["N", 0.5, 0.0, 0.5245], ["N", 0.6667, 0.3333, 0.5245], ["N", 0.8333, 0.6667, 0.5245], ["N", 0.8333, 0.1667, 0.5245], ["Ga", 0.0, 0.5, 0.4831], ["Ga", 0.1667, 0.8333, 0.4831], ["Ga", 0.0, 0.0, 0.4831], ["Ga", 0.1667, 0.3333, 0.4831], ["Ga", 0.3333, 0.6667, 0.4831], ["Ga", 0.3333, 0.1667, 0.4831], ["Ga", 0.5, 0.5, 0.4831], ["Ga", 0.6667, 0.8333, 0.4831], ["Ga", 0.5, 0.0, 0.4831], ["Ga", 0.6667, 0.3333, 0.4831], ["Ga", 0.8333, 0.6667, 0.4831], ["Ga", 0.8333, 0.1667, 0.4831], ["N", 0.1667, 0.6667, 0.4696], ["N", 0.3333, 1.0, 0.4696], ["N", 0.1667, 0.1667, 0.4696], ["N", 0.3333, 0.5, 0.4696], ["N", 0.5, 0.8333, 0.4696], ["N", 0.5, 0.3333, 0.4696], ["N", 0.6667, 0.6667, 0.4696], ["N", 0.8333, 1.0, 0.4696], ["N", 0.6667, 0.1667, 0.4696], ["N", 0.8333, 0.5, 0.4696], ["N", 0.0, 0.8333, 0.4696], ["N", 1.0, 0.3333, 0.4696], ["Ga", 0.1667, 0.6667, 0.4282], ["Ga", 0.3333, 1.0, 0.4282], ["Ga", 0.1667, 0.1667, 0.4282], ["Ga", 0.3333, 0.5, 0.4282], ["Ga", 0.5, 0.8333, 0.4282], ["Ga", 0.5, 0.3333, 0.4282], ["Ga", 0.6667, 0.6667, 0.4282], ["Ga", 0.8333, 1.0, 0.4282], ["Ga", 0.6667, 0.1667, 0.4282], ["Ga", 0.8333, 0.5, 0.4282], ["Ga", 0.0, 0.8333, 0.4282], ["Ga", 1.0, 0.3333, 0.4282], ["N", 0.0, 0.5, 0.4147], ["N", 0.1667, 0.8333, 0.4147], ["N", 0.0, 0.0, 0.4147], ["N", 0.1667, 0.3333, 0.4147], ["N", 0.3333, 0.6667, 0.4147], ["N", 0.3333, 0.1667, 0.4147], ["N", 0.5, 0.5, 0.4147], ["N", 0.6667, 0.8333, 0.4147], ["N", 0.5, 0.0, 0.4147], ["N", 0.6667, 0.3333, 0.4147], ["N", 0.8333, 0.6667, 0.4147], ["N", 0.8333, 0.1667, 0.4147], ["Ga", 0.0, 0.5, 0.3734], ["Ga", 0.1667, 0.8333, 0.3734], ["Ga", 0.0, 0.0, 0.3734], ["Ga", 0.1667, 0.3333, 0.3734], ["Ga", 0.3333, 0.6667, 0.3734], ["Ga", 0.3333, 0.1667, 0.3734], ["Ga", 0.5, 0.5, 0.3734], ["Ga", 0.6667, 0.8333, 0.3734], ["Ga", 0.5, 0.0, 0.3734], ["Ga", 0.6667, 0.3333, 0.3734], ["Ga", 0.8333, 0.6667, 0.3734], ["Ga", 0.8333, 0.1667, 0.3734], ["N", 0.1667, 0.6667, 0.3598], ["N", 0.3333, 1.0, 0.3598], ["N", 0.1667, 0.1667, 0.3598], ["N", 0.3333, 0.5, 0.3598], ["N", 0.5, 0.8333, 0.3598], ["N", 0.5, 0.3333, 0.3598], ["N", 0.6667, 0.6667, 0.3598], ["N", 0.8333, 1.0, 0.3598], ["N", 0.6667, 0.1667, 0.3598], ["N", 0.8333, 0.5, 0.3598], ["N", 0.0, 0.8333, 0.3598], ["N", 1.0, 0.3333, 0.3598], ["H", 0.3333, 1.0, 0.3383], ["H", 0.1667, 0.1667, 0.3383], ["H", 0.3333, 0.5, 0.3383], ["H", 0.5, 0.8333, 0.3383], ["H", 0.6667, 0.6667, 0.3383], ["H", 0.6667, 0.1667, 0.3383], ["H", 0.8333, 0.5, 0.3383], ["H", 0.0, 0.8333, 0.3383], ["H", 1.0, 0.3333, 0.3383], ["Ga", 0.0037, 0.5006, 0.9997], ["Ga", 0.1678, 0.8353, 0.0012], ["Ga", 0.0032, 0.003, 0.9969], ["Ga", 0.1693, 0.3363, 0.9995], ["Ga", 0.3372, 0.6721, 0.0006], ["Ga", 0.3353, 0.1619, 0.0001], ["Ga", 0.4975, 0.4963, 0.9992], ["Ga", 0.6682, 0.8317, 0.9989], ["Ga", 0.5057, 0.9998, 0.0004], ["Ga", 0.6678, 0.3335, 0.0077], ["Ga", 0.833, 0.667, 0.0026], ["Ga", 0.8356, 0.1647, 0.9975], ["N", 0.1666, 0.6676, 0.0143], ["N", 0.3377, 0.9977, 0.0141], ["N", 0.1718, 0.1696, 0.0128], ["N", 0.3354, 0.5021, 0.0135], ["N", 0.5058, 0.835, 0.0141], ["N", 0.5001, 0.3323, 0.0144], ["N", 0.6633, 0.6638, 0.0133], ["N", 0.8338, 0.999, 0.0126], ["N", 0.6717, 0.168, 0.0136], ["N", 0.8365, 0.4995, 0.0144], ["N", 0.0004, 0.8366, 0.0138], ["N", 0.9987, 0.3316, 0.0127], ["Ga", 0.1669, 0.6669, 0.055], ["Ga", 0.334, 0.9996, 0.055], ["Ga", 0.1667, 0.1668, 0.0541], ["Ga", 0.3332, 0.5, 0.0546], ["Ga", 0.5009, 0.833, 0.0549], ["Ga", 0.4982, 0.3334, 0.0558], ["Ga", 0.6654, 0.6667, 0.0547], ["Ga", 0.8337, 0.9996, 0.0539], ["Ga", 0.6677, 0.1648, 0.0555], ["Ga", 0.8358, 0.5015, 0.056], ["Ga", 0.0008, 0.8354, 0.0548], ["Ga", 0.9995, 0.3325, 0.0542], ["N", 0.0, 0.5, 0.0684], ["N", 0.1667, 0.8333, 0.0684], ["N", 0.0, 0.0, 0.0684], ["N", 0.1667, 0.3333, 0.0684], ["N", 0.3333, 0.6667, 0.0684], ["N", 0.3333, 0.1667, 0.0684], ["N", 0.5, 0.5, 0.0684], ["N", 0.6667, 0.8333, 0.0684], ["N", 0.5, 0.0, 0.0684], ["N", 0.6667, 0.3333, 0.0684], ["N", 0.8333, 0.6667, 0.0684], ["N", 0.8333, 0.1667, 0.0684], ["Ga", 0.0, 0.5, 0.1098], ["Ga", 0.1667, 0.8333, 0.1098], ["Ga", 0.0, 0.0, 0.1098], ["Ga", 0.1667, 0.3333, 0.1098], ["Ga", 0.3333, 0.6667, 0.1098], ["Ga", 0.3333, 0.1667, 0.1098], ["Ga", 0.5, 0.5, 0.1098], ["Ga", 0.6667, 0.8333, 0.1098], ["Ga", 0.5, 0.0, 0.1098], ["Ga", 0.6667, 0.3333, 0.1098], ["Ga", 0.8333, 0.6667, 0.1098], ["Ga", 0.8333, 0.1667, 0.1098], ["N", 0.1667, 0.6667, 0.1233], ["N", 0.3333, 1.0, 0.1233], ["N", 0.1667, 0.1667, 0.1233], ["N", 0.3333, 0.5, 0.1233], ["N", 0.5, 0.8333, 0.1233], ["N", 0.5, 0.3333, 0.1233], ["N", 0.6667, 0.6667, 0.1233], ["N", 0.8333, 1.0, 0.1233], ["N", 0.6667, 0.1667, 0.1233], ["N", 0.8333, 0.5, 0.1233], ["N", 0.0, 0.8333, 0.1233], ["N", 1.0, 0.3333, 0.1233], ["Ga", 0.1667, 0.6667, 0.1646], ["Ga", 0.3333, 1.0, 0.1646], ["Ga", 0.1667, 0.1667, 0.1646], ["Ga", 0.3333, 0.5, 0.1646], ["Ga", 0.5, 0.8333, 0.1646], ["Ga", 0.5, 0.3333, 0.1646], ["Ga", 0.6667, 0.6667, 0.1646], ["Ga", 0.8333, 1.0, 0.1646], ["Ga", 0.6667, 0.1667, 0.1646], ["Ga", 0.8333, 0.5, 0.1646], ["Ga", 0.0, 0.8333, 0.1646], ["Ga", 1.0, 0.3333, 0.1646], ["N", 0.0, 0.5, 0.1782], ["N", 0.1667, 0.8333, 0.1782], ["N", 0.0, 0.0, 0.1782], ["N", 0.1667, 0.3333, 0.1782], ["N", 0.3333, 0.6667, 0.1782], ["N", 0.3333, 0.1667, 0.1782], ["N", 0.5, 0.5, 0.1782], ["N", 0.6667, 0.8333, 0.1782], ["N", 0.5, 0.0, 0.1782], ["N", 0.6667, 0.3333, 0.1782], ["N", 0.8333, 0.6667, 0.1782], ["N", 0.8333, 0.1667, 0.1782], ["Ga", 0.0, 0.5, 0.2195], ["Ga", 0.1667, 0.8333, 0.2195], ["Ga", 0.0, 0.0, 0.2195], ["Ga", 0.1667, 0.3333, 0.2195], ["Ga", 0.3333, 0.6667, 0.2195], ["Ga", 0.3333, 0.1667, 0.2195], ["Ga", 0.5, 0.5, 0.2195], ["Ga", 0.6667, 0.8333, 0.2195], ["Ga", 0.5, 0.0, 0.2195], ["Ga", 0.6667, 0.3333, 0.2195], ["Ga", 0.8333, 0.6667, 0.2195], ["Ga", 0.8333, 0.1667, 0.2195], ["N", 0.1667, 0.6667, 0.2331], ["N", 0.3333, 1.0, 0.2331], ["N", 0.1667, 0.1667, 0.2331], ["N", 0.3333, 0.5, 0.2331], ["N", 0.5, 0.8333, 0.2331], ["N", 0.5, 0.3333, 0.2331], ["N", 0.6667, 0.6667, 0.2331], ["N", 0.8333, 1.0, 0.2331], ["N", 0.6667, 0.1667, 0.2331], ["N", 0.8333, 0.5, 0.2331], ["N", 0.0, 0.8333, 0.2331], ["N", 1.0, 0.3333, 0.2331], ["H", 0.3333, 1.0, 0.2546], ["H", 0.1667, 0.1667, 0.2546], ["H", 0.3333, 0.5, 0.2546], ["H", 0.5, 0.8333, 0.2546], ["H", 0.6667, 0.6667, 0.2546], ["H", 0.6667, 0.1667, 0.2546], ["H", 0.8333, 0.5, 0.2546], ["H", 0.0, 0.8333, 0.2546], ["H", 1.0, 0.3333, 0.2546], ["O", 0.6399, 0.4851, 0.8462], ["Y", 0.9515, 0.176, 0.6567], ["Y", 0.6653, 0.3555, 0.7629], ["Y", 0.7986, 0.6702, 0.8702], ["Y", 0.0659, 0.8255, 0.7186], ["O", 0.4826, 0.9689, 0.6322], ["O", 0.6102, 0.9038, 0.8506], ["O", 0.3373, 0.2745, 0.8455], ["O", 0.411, 0.375, 0.7388], ["O", 0.187, 0.2233, 0.7817], ["O", 0.154, 0.3434, 0.6342], ["Y", 0.5496, 0.5653, 0.712], ["O", 0.8367, 0.9656, 0.7718], ["O", 0.5985, 0.9913, 0.7905], ["Y", 0.8503, 0.7835, 0.7904], ["Hf", 0.3098, 0.1913, 0.8066], ["Hf", 0.2669, 0.4043, 0.7602], ["O", 0.6833, 0.9678, 0.685], ["O", 0.9071, 0.8617, 0.6982], ["Y", 0.0096, 0.5796, 0.7674], ["O", 0.1987, 0.5384, 0.6848], ["O", 0.6675, 0.8221, 0.9585], ["O", 0.5115, 0.9164, 0.9106], ["O", 0.8842, 0.6892, 0.9118], ["O", 0.8291, 0.0497, 0.9019], ["Hf", 0.5037, 0.3429, 0.6547], ["O", 0.1706, 0.8532, 0.6315], ["O", 0.3349, 0.6932, 0.9629], ["O", 0.1388, 0.4466, 0.8492], ["O", 0.8533, 0.4387, 0.7366], ["O", 0.7906, 0.2921, 0.7885], ["Y", 0.8004, 0.4109, 0.8268], ["O", 0.8225, 0.29, 0.6867], ["Y", 0.5369, 0.7712, 0.7702], ["O", 0.3364, 0.0293, 0.8042], ["O", 0.357, 0.3599, 0.6814], ["O", 0.8416, 0.6563, 0.633], ["O", 0.4186, 0.1443, 0.9082], ["O", 0.6673, 0.8211, 0.6303], ["O", 0.1961, 0.729, 0.7366], ["Hf", 0.0051, 0.6869, 0.9424], ["O", 0.8629, 0.1177, 0.8286], ["Y", 0.8293, 0.4766, 0.6631], ["Hf", 0.8041, 0.9793, 0.8598], ["Hf", 0.9356, 0.3108, 0.7216], ["O", 0.01, 0.6761, 0.6806], ["O", 0.2238, 0.0072, 0.7418], ["O", 0.6752, 0.7355, 0.74], ["Y", 0.3351, 0.1771, 0.7146], ["O", 0.0764, 0.3998, 0.906], ["O", 0.013, 0.0355, 0.9598], ["Y", 0.2533, 0.3898, 0.8768], ["Y", 0.3611, 0.9583, 0.9349], ["O", 0.062, 0.5618, 0.8103], ["O", 0.0946, 0.4138, 0.7505], ["Hf", 0.3369, 0.0042, 0.6551], ["O", 0.9926, 0.0248, 0.6328], ["O", 0.3544, 0.7761, 0.7943], ["O", 0.6428, 0.4688, 0.6843], ["O", 0.6765, 0.7535, 0.8929], ["Hf", 0.315, 0.4855, 0.6575], ["Y", 0.5148, 0.28, 0.8714], ["Hf", 0.5152, 0.5156, 0.82], ["Y", 0.4753, 0.9679, 0.829], ["O", 0.7915, 0.542, 0.7925], ["O", 0.9894, 0.4922, 0.6319], ["O", 0.5376, 0.0075, 0.9621], ["O", 0.6589, 0.3529, 0.6314], ["O", 0.6026, 0.1958, 0.8432], ["O", 0.8244, 0.1503, 0.9583], ["O", 0.0172, 0.5267, 0.9606], ["Y", 0.9719, 0.8456, 0.6559], ["O", 0.4789, 0.1675, 0.6805], ["O", 0.7825, 0.1438, 0.7402], ["O", 0.3009, 0.7467, 0.8535], ["O", 0.2292, 0.2476, 0.9121], ["O", 0.3487, 0.6625, 0.6325], ["O", 0.4189, 0.5689, 0.849], ["Y", 0.4767, 0.7428, 0.8819], ["O", 0.1598, 0.8508, 0.962], ["O", 0.4645, 0.4755, 0.6314], ["O", 0.8713, 0.8548, 0.8425], ["O", 0.7973, 0.1523, 0.63], ["Hf", 0.2056, 0.5393, 0.9379], ["O", 0.6311, 0.6946, 0.8022], ["Y", 0.0868, 0.5696, 0.8773], ["O", 0.5612, 0.4327, 0.9074], ["Hf", 0.7992, 0.1134, 0.7887], ["O", 0.3565, 0.1657, 0.6311], ["O", 0.1628, 0.6932, 0.9168], ["O", 0.8281, 0.6466, 0.9644], ["Hf", 0.4015, 0.293, 0.9327], ["O", 0.3598, 0.848, 0.679], ["Hf", 0.6766, 0.9801, 0.9362], ["Y", 0.8168, 0.9559, 0.7224], ["O", 0.4752, 0.6699, 0.682], ["O", 0.3471, 0.5176, 0.7949], ["O", 0.4871, 0.8846, 0.7331], ["Hf", 0.5462, 0.846, 0.6551], ["O", 0.1655, 0.3673, 0.9612], ["O", 0.9863, 0.7629, 0.7617], ["O", 0.8964, 0.5401, 0.8631], ["O", 0.1935, 0.9895, 0.6827], ["Hf", 0.2528, 0.6059, 0.8212], ["Y", 0.0191, 0.1878, 0.932], ["Y", 0.6689, 0.6382, 0.9337], ["O", 0.5104, 0.1611, 0.7402], ["Hf", 0.3307, 0.7073, 0.7122], ["O", 0.9929, 0.1793, 0.7041], ["Y", 0.6114, 0.1001, 0.7063], ["Y", 0.1582, 0.6644, 0.6521], ["O", 0.3852, 0.6005, 0.7389], ["Y", 0.3577, 0.9442, 0.762], ["O", 0.3705, 0.1525, 0.9627], ["O", 0.352, 0.5625, 0.9089], ["O", 0.4939, 0.4676, 0.9606], ["O", 0.4888, 0.3482, 0.7946]]}, "structure_after_r2scan": {"lattice_angstrom": [[9.567, 5.524, 0.0], [-9.567, 5.524, 0.0], [0.0, 0.0, 47.324]], "sites_fractional": [["Ga", 0.9944, 0.494, 0.5932], ["Ga", 0.165, 0.8361, 0.5915], ["Ga", 0.9969, 0.005, 0.5939], ["Ga", 0.1628, 0.3332, 0.594], ["Ga", 0.3372, 0.6672, 0.5923], ["Ga", 0.3343, 0.1671, 0.5919], ["Ga", 0.4978, 0.4995, 0.5922], ["Ga", 0.6701, 0.8321, 0.5919], ["Ga", 0.5016, 0.9985, 0.5927], ["Ga", 0.6664, 0.3339, 0.5926], ["Ga", 0.8313, 0.662, 0.5947], ["Ga", 0.8265, 0.1636, 0.5927], ["N", 0.1664, 0.6664, 0.5807], ["N", 0.3342, 0.9998, 0.5791], ["N", 0.1674, 0.1688, 0.5802], ["N", 0.33, 0.4981, 0.5794], ["N", 0.5014, 0.8326, 0.5789], ["N", 0.4993, 0.3341, 0.5789], ["N", 0.6662, 0.6628, 0.5795], ["N", 0.8321, 1.0, 0.5785], ["N", 0.6615, 0.1665, 0.5789], ["N", 0.8328, 0.499, 0.579], ["N", 0.997, 0.8353, 0.5803], ["N", 0.9978, 0.3307, 0.5793], ["Ga", 0.1664, 0.6662, 0.5385], ["Ga", 0.3341, 0.0002, 0.5379], ["Ga", 0.1664, 0.1671, 0.5385], ["Ga", 0.3326, 0.4992, 0.5381], ["Ga", 0.5005, 0.8335, 0.5379], ["Ga", 0.5004, 0.3336, 0.538], ["Ga", 0.6671, 0.666, 0.5383], ["Ga", 0.8335, 0.0002, 0.5379], ["Ga", 0.6661, 0.1668, 0.538], ["Ga", 0.8333, 0.5002, 0.5382], ["Ga", 0.9986, 0.8336, 0.5387], ["Ga", 0.9998, 0.3329, 0.5383], ["N", 0.0, 0.5, 0.5245], ["N", 0.1667, 0.8333, 0.5245], ["N", 0.0, 0.0, 0.5245], ["N", 0.1667, 0.3333, 0.5245], ["N", 0.3333, 0.6667, 0.5245], ["N", 0.3333, 0.1667, 0.5245], ["N", 0.5, 0.5, 0.5245], ["N", 0.6667, 0.8333, 0.5245], ["N", 0.5, 0.0, 0.5245], ["N", 0.6667, 0.3333, 0.5245], ["N", 0.8333, 0.6667, 0.5245], ["N", 0.8333, 0.1667, 0.5245], ["Ga", 0.0, 0.5, 0.4831], ["Ga", 0.1667, 0.8333, 0.4831], ["Ga", 0.0, 0.0, 0.4831], ["Ga", 0.1667, 0.3333, 0.4831], ["Ga", 0.3333, 0.6667, 0.4831], ["Ga", 0.3333, 0.1667, 0.4831], ["Ga", 0.5, 0.5, 0.4831], ["Ga", 0.6667, 0.8333, 0.4831], ["Ga", 0.5, 0.0, 0.4831], ["Ga", 0.6667, 0.3333, 0.4831], ["Ga", 0.8333, 0.6667, 0.4831], ["Ga", 0.8333, 0.1667, 0.4831], ["N", 0.1667, 0.6667, 0.4696], ["N", 0.3333, 1.0, 0.4696], ["N", 0.1667, 0.1667, 0.4696], ["N", 0.3333, 0.5, 0.4696], ["N", 0.5, 0.8333, 0.4696], ["N", 0.5, 0.3333, 0.4696], ["N", 0.6667, 0.6667, 0.4696], ["N", 0.8333, 1.0, 0.4696], ["N", 0.6667, 0.1667, 0.4696], ["N", 0.8333, 0.5, 0.4696], ["N", 0.0, 0.8333, 0.4696], ["N", 1.0, 0.3333, 0.4696], ["Ga", 0.1667, 0.6667, 0.4282], ["Ga", 0.3333, 1.0, 0.4282], ["Ga", 0.1667, 0.1667, 0.4282], ["Ga", 0.3333, 0.5, 0.4282], ["Ga", 0.5, 0.8333, 0.4282], ["Ga", 0.5, 0.3333, 0.4282], ["Ga", 0.6667, 0.6667, 0.4282], ["Ga", 0.8333, 1.0, 0.4282], ["Ga", 0.6667, 0.1667, 0.4282], ["Ga", 0.8333, 0.5, 0.4282], ["Ga", 0.0, 0.8333, 0.4282], ["Ga", 1.0, 0.3333, 0.4282], ["N", 0.0, 0.5, 0.4147], ["N", 0.1667, 0.8333, 0.4147], ["N", 0.0, 0.0, 0.4147], ["N", 0.1667, 0.3333, 0.4147], ["N", 0.3333, 0.6667, 0.4147], ["N", 0.3333, 0.1667, 0.4147], ["N", 0.5, 0.5, 0.4147], ["N", 0.6667, 0.8333, 0.4147], ["N", 0.5, 0.0, 0.4147], ["N", 0.6667, 0.3333, 0.4147], ["N", 0.8333, 0.6667, 0.4147], ["N", 0.8333, 0.1667, 0.4147], ["Ga", 0.0, 0.5, 0.3734], ["Ga", 0.1667, 0.8333, 0.3734], ["Ga", 0.0, 0.0, 0.3734], ["Ga", 0.1667, 0.3333, 0.3734], ["Ga", 0.3333, 0.6667, 0.3734], ["Ga", 0.3333, 0.1667, 0.3734], ["Ga", 0.5, 0.5, 0.3734], ["Ga", 0.6667, 0.8333, 0.3734], ["Ga", 0.5, 0.0, 0.3734], ["Ga", 0.6667, 0.3333, 0.3734], ["Ga", 0.8333, 0.6667, 0.3734], ["Ga", 0.8333, 0.1667, 0.3734], ["N", 0.1667, 0.6667, 0.3598], ["N", 0.3333, 1.0, 0.3598], ["N", 0.1667, 0.1667, 0.3598], ["N", 0.3333, 0.5, 0.3598], ["N", 0.5, 0.8333, 0.3598], ["N", 0.5, 0.3333, 0.3598], ["N", 0.6667, 0.6667, 0.3598], ["N", 0.8333, 1.0, 0.3598], ["N", 0.6667, 0.1667, 0.3598], ["N", 0.8333, 0.5, 0.3598], ["N", 0.0, 0.8333, 0.3598], ["N", 1.0, 0.3333, 0.3598], ["H", 0.3333, 1.0, 0.3383], ["H", 0.1667, 0.1667, 0.3383], ["H", 0.3333, 0.5, 0.3383], ["H", 0.5, 0.8333, 0.3383], ["H", 0.6667, 0.6667, 0.3383], ["H", 0.6667, 0.1667, 0.3383], ["H", 0.8333, 0.5, 0.3383], ["H", 0.0, 0.8333, 0.3383], ["H", 1.0, 0.3333, 0.3383], ["Ga", 0.0027, 0.5009, 0.9998], ["Ga", 0.1664, 0.8352, 0.0011], ["Ga", 0.0022, 0.0034, 0.9966], ["Ga", 0.1689, 0.3368, 0.9993], ["Ga", 0.3362, 0.6724, 0.0003], ["Ga", 0.3347, 0.1623, 0.0], ["Ga", 0.4972, 0.496, 0.9989], ["Ga", 0.6676, 0.8319, 0.9987], ["Ga", 0.5052, 0.0005, 0.0004], ["Ga", 0.6675, 0.3339, 0.0073], ["Ga", 0.8325, 0.6678, 0.0023], ["Ga", 0.835, 0.165, 0.9975], ["N", 0.166, 0.6678, 0.0141], ["N", 0.3368, 0.9977, 0.0139], ["N", 0.1709, 0.1698, 0.0126], ["N", 0.3355, 0.5027, 0.0132], ["N", 0.5052, 0.8353, 0.0139], ["N", 0.4997, 0.3323, 0.0143], ["N", 0.6627, 0.6641, 0.0132], ["N", 0.8332, 0.9993, 0.0125], ["N", 0.6713, 0.1685, 0.0136], ["N", 0.836, 0.5003, 0.0143], ["N", 0.0, 0.8371, 0.0137], ["N", 0.9986, 0.3321, 0.0126], ["Ga", 0.1669, 0.6671, 0.0549], ["Ga", 0.3338, 0.9995, 0.0549], ["Ga", 0.1664, 0.1668, 0.0539], ["Ga", 0.3333, 0.5003, 0.0544], ["Ga", 0.501, 0.8331, 0.0547], ["Ga", 0.498, 0.3334, 0.0556], ["Ga", 0.6652, 0.6667, 0.0546], ["Ga", 0.8336, 0.9996, 0.0537], ["Ga", 0.6678, 0.1649, 0.0553], ["Ga", 0.8357, 0.5015, 0.0558], ["Ga", 0.0007, 0.8355, 0.0546], ["Ga", 0.9995, 0.3326, 0.0541], ["N", 0.0, 0.5, 0.0684], ["N", 0.1667, 0.8333, 0.0684], ["N", 0.0, 0.0, 0.0684], ["N", 0.1667, 0.3333, 0.0684], ["N", 0.3333, 0.6667, 0.0684], ["N", 0.3333, 0.1667, 0.0684], ["N", 0.5, 0.5, 0.0684], ["N", 0.6667, 0.8333, 0.0684], ["N", 0.5, 0.0, 0.0684], ["N", 0.6667, 0.3333, 0.0684], ["N", 0.8333, 0.6667, 0.0684], ["N", 0.8333, 0.1667, 0.0684], ["Ga", 0.0, 0.5, 0.1098], ["Ga", 0.1667, 0.8333, 0.1098], ["Ga", 0.0, 0.0, 0.1098], ["Ga", 0.1667, 0.3333, 0.1098], ["Ga", 0.3333, 0.6667, 0.1098], ["Ga", 0.3333, 0.1667, 0.1098], ["Ga", 0.5, 0.5, 0.1098], ["Ga", 0.6667, 0.8333, 0.1098], ["Ga", 0.5, 0.0, 0.1098], ["Ga", 0.6667, 0.3333, 0.1098], ["Ga", 0.8333, 0.6667, 0.1098], ["Ga", 0.8333, 0.1667, 0.1098], ["N", 0.1667, 0.6667, 0.1233], ["N", 0.3333, 1.0, 0.1233], ["N", 0.1667, 0.1667, 0.1233], ["N", 0.3333, 0.5, 0.1233], ["N", 0.5, 0.8333, 0.1233], ["N", 0.5, 0.3333, 0.1233], ["N", 0.6667, 0.6667, 0.1233], ["N", 0.8333, 1.0, 0.1233], ["N", 0.6667, 0.1667, 0.1233], ["N", 0.8333, 0.5, 0.1233], ["N", 0.0, 0.8333, 0.1233], ["N", 1.0, 0.3333, 0.1233], ["Ga", 0.1667, 0.6667, 0.1646], ["Ga", 0.3333, 1.0, 0.1646], ["Ga", 0.1667, 0.1667, 0.1646], ["Ga", 0.3333, 0.5, 0.1646], ["Ga", 0.5, 0.8333, 0.1646], ["Ga", 0.5, 0.3333, 0.1646], ["Ga", 0.6667, 0.6667, 0.1646], ["Ga", 0.8333, 1.0, 0.1646], ["Ga", 0.6667, 0.1667, 0.1646], ["Ga", 0.8333, 0.5, 0.1646], ["Ga", 0.0, 0.8333, 0.1646], ["Ga", 1.0, 0.3333, 0.1646], ["N", 0.0, 0.5, 0.1782], ["N", 0.1667, 0.8333, 0.1782], ["N", 0.0, 0.0, 0.1782], ["N", 0.1667, 0.3333, 0.1782], ["N", 0.3333, 0.6667, 0.1782], ["N", 0.3333, 0.1667, 0.1782], ["N", 0.5, 0.5, 0.1782], ["N", 0.6667, 0.8333, 0.1782], ["N", 0.5, 0.0, 0.1782], ["N", 0.6667, 0.3333, 0.1782], ["N", 0.8333, 0.6667, 0.1782], ["N", 0.8333, 0.1667, 0.1782], ["Ga", 0.0, 0.5, 0.2195], ["Ga", 0.1667, 0.8333, 0.2195], ["Ga", 0.0, 0.0, 0.2195], ["Ga", 0.1667, 0.3333, 0.2195], ["Ga", 0.3333, 0.6667, 0.2195], ["Ga", 0.3333, 0.1667, 0.2195], ["Ga", 0.5, 0.5, 0.2195], ["Ga", 0.6667, 0.8333, 0.2195], ["Ga", 0.5, 0.0, 0.2195], ["Ga", 0.6667, 0.3333, 0.2195], ["Ga", 0.8333, 0.6667, 0.2195], ["Ga", 0.8333, 0.1667, 0.2195], ["N", 0.1667, 0.6667, 0.2331], ["N", 0.3333, 1.0, 0.2331], ["N", 0.1667, 0.1667, 0.2331], ["N", 0.3333, 0.5, 0.2331], ["N", 0.5, 0.8333, 0.2331], ["N", 0.5, 0.3333, 0.2331], ["N", 0.6667, 0.6667, 0.2331], ["N", 0.8333, 1.0, 0.2331], ["N", 0.6667, 0.1667, 0.2331], ["N", 0.8333, 0.5, 0.2331], ["N", 0.0, 0.8333, 0.2331], ["N", 1.0, 0.3333, 0.2331], ["H", 0.3333, 1.0, 0.2546], ["H", 0.1667, 0.1667, 0.2546], ["H", 0.3333, 0.5, 0.2546], ["H", 0.5, 0.8333, 0.2546], ["H", 0.6667, 0.6667, 0.2546], ["H", 0.6667, 0.1667, 0.2546], ["H", 0.8333, 0.5, 0.2546], ["H", 0.0, 0.8333, 0.2546], ["H", 1.0, 0.3333, 0.2546], ["O", 0.6325, 0.4764, 0.8456], ["Y", 0.9521, 0.1749, 0.6571], ["Y", 0.6623, 0.3518, 0.7626], ["Y", 0.7897, 0.6619, 0.8698], ["Y", 0.0663, 0.8243, 0.7187], ["O", 0.4841, 0.9678, 0.632], ["O", 0.603, 0.898, 0.8504], ["O", 0.3296, 0.2712, 0.8442], ["O", 0.4102, 0.3725, 0.7384], ["O", 0.1831, 0.2138, 0.7796], ["O", 0.155, 0.3428, 0.6341], ["Y", 0.5475, 0.5603, 0.7118], ["O", 0.8101, 0.9484, 0.7725], ["O", 0.5913, 0.9953, 0.7901], ["Y", 0.8415, 0.7721, 0.7904], ["Hf", 0.3034, 0.1842, 0.8055], ["Hf", 0.2641, 0.4005, 0.7598], ["O", 0.6858, 0.9682, 0.6847], ["O", 0.9112, 0.865, 0.698], ["Y", 0.0061, 0.5771, 0.767], ["O", 0.1994, 0.5367, 0.6851], ["O", 0.6652, 0.8214, 0.9584], ["O", 0.508, 0.9137, 0.9109], ["O", 0.8788, 0.6829, 0.9113], ["O", 0.8248, 0.0478, 0.9021], ["Hf", 0.5043, 0.3411, 0.6546], ["O", 0.1726, 0.8523, 0.6314], ["O", 0.3313, 0.6925, 0.9626], ["O", 0.1336, 0.4438, 0.8495], ["O", 0.8503, 0.4337, 0.7363], ["O", 0.7888, 0.2905, 0.7886], ["Y", 0.7888, 0.4042, 0.8267], ["O", 0.8268, 0.2885, 0.6863], ["Y", 0.5465, 0.7781, 0.7696], ["O", 0.327, 0.0204, 0.8042], ["O", 0.3583, 0.3592, 0.6812], ["O", 0.8446, 0.6577, 0.633], ["O", 0.417, 0.1433, 0.9085], ["O", 0.6654, 0.8203, 0.6302], ["O", 0.197, 0.728, 0.7367], ["Hf", 0.0018, 0.6852, 0.942], ["O", 0.8543, 0.1069, 0.8288], ["Y", 0.8305, 0.4764, 0.6633], ["Hf", 0.7949, 0.9692, 0.8603], ["Hf", 0.9376, 0.3094, 0.7216], ["O", 0.0106, 0.6753, 0.6806], ["O", 0.2264, 0.0047, 0.7419], ["O", 0.675, 0.7324, 0.7387], ["Y", 0.3368, 0.1746, 0.7146], ["O", 0.0715, 0.3973, 0.9064], ["O", 0.0095, 0.032, 0.9594], ["Y", 0.2496, 0.3882, 0.8768], ["Y", 0.3587, 0.9569, 0.9351], ["O", 0.0637, 0.562, 0.8094], ["O", 0.0948, 0.4143, 0.7504], ["Hf", 0.339, 0.0026, 0.6553], ["O", 0.9928, 0.024, 0.6327], ["O", 0.3582, 0.771, 0.7945], ["O", 0.6431, 0.4662, 0.6842], ["O", 0.6747, 0.7556, 0.8923], ["Hf", 0.316, 0.4843, 0.6574], ["Y", 0.5049, 0.2737, 0.8709], ["Hf", 0.503, 0.5044, 0.82], ["Y", 0.4663, 0.9605, 0.829], ["O", 0.7884, 0.5375, 0.7918], ["O", 0.991, 0.4932, 0.6319], ["O", 0.5359, 0.0082, 0.9621], ["O", 0.6603, 0.354, 0.6313], ["O", 0.5926, 0.1901, 0.8428], ["O", 0.8232, 0.1498, 0.9583], ["O", 0.0125, 0.5251, 0.9606], ["Y", 0.9758, 0.8467, 0.656], ["O", 0.4809, 0.1663, 0.6803], ["O", 0.7851, 0.1418, 0.7404], ["O", 0.2954, 0.7421, 0.8536], ["O", 0.2256, 0.2441, 0.9117], ["O", 0.3486, 0.6611, 0.6324], ["O", 0.4159, 0.5661, 0.8495], ["Y", 0.4704, 0.7399, 0.8821], ["O", 0.1566, 0.8482, 0.9618], ["O", 0.4656, 0.4747, 0.6313], ["O", 0.8608, 0.8456, 0.8421], ["O", 0.8014, 0.1545, 0.63], ["Hf", 0.2005, 0.5375, 0.9378], ["O", 0.6199, 0.6787, 0.8009], ["Y", 0.0817, 0.5674, 0.8768], ["O", 0.5539, 0.4322, 0.9062], ["Hf", 0.7927, 0.1098, 0.789], ["O", 0.3582, 0.1639, 0.631], ["O", 0.1589, 0.691, 0.9165], ["O", 0.827, 0.6484, 0.9642], ["Hf", 0.3985, 0.2918, 0.9323], ["O", 0.3604, 0.8453, 0.6789], ["Hf", 0.6744, 0.9798, 0.9362], ["Y", 0.8148, 0.9524, 0.7221], ["O", 0.4752, 0.6682, 0.682], ["O", 0.3318, 0.4974, 0.7964], ["O", 0.4898, 0.8835, 0.7325], ["Hf", 0.5456, 0.8445, 0.6554], ["O", 0.1652, 0.366, 0.9609], ["O", 0.9802, 0.7596, 0.7611], ["O", 0.8944, 0.5415, 0.8612], ["O", 0.1959, 0.9878, 0.6828], ["Hf", 0.2503, 0.6017, 0.8209], ["Y", 0.0158, 0.1853, 0.9318], ["Y", 0.6674, 0.6383, 0.9333], ["O", 0.5108, 0.1584, 0.7397], ["Hf", 0.332, 0.705, 0.7127], ["O", 0.9954, 0.1786, 0.7047], ["Y", 0.6155, 0.1017, 0.7061], ["Y", 0.1593, 0.6632, 0.6526], ["O", 0.3859, 0.5993, 0.7398], ["Y", 0.3605, 0.9421, 0.7619], ["O", 0.3674, 0.1524, 0.9626], ["O", 0.3467, 0.5598, 0.909], ["O", 0.4957, 0.4668, 0.9604], ["O", 0.4839, 0.3391, 0.7941]]}, "definitions": "The barrier for holes is the channel's valence edge less the insulator's, and that for electrons is the insulator's conduction edge less the channel's. By our own rule, the glass's valence edge passes over one filled level for every 20 anions, which in oxides usually puts it 0.2 to 0.7 eV under the highest, and with nitrogen can put it further. Its conduction edge passes over up to as many empty levels that are spread over fewer than ten atoms.", "run_times": ["r²SCAN and HSE06 on the channel's crystal (4 atoms): 11 s on 16 vCPUs (Intel Xeon).", "melt, quench and vibrations of the glass with PET-MAD, 6 runs (100 atoms): 817 to 2,435 s each on 4 vCPUs (AMD EPYC, Intel Xeon).", "r²SCAN relaxation of the glass in the DFT code, 6 runs (100 atoms): 162 to 617 s each on 16 vCPUs (AMD EPYC, Intel Xeon).", "levels of the glass in the DFT code, once with HSE06 and twice with dielectric-dependent PBE0, 6 runs (100 atoms): 438 to 1,400 s each on 16 vCPUs (AMD EPYC, Intel Xeon).", "melt and quench of the insulator on the channel with PET-MAD, 10 runs (285 atoms): 632 to 1,278 s each on 16 vCPUs (AMD EPYC, Intel Xeon).", "r²SCAN relaxation of the stack in the DFT code, 10 runs (375 atoms): 491 to 1,582 s each on 16 vCPUs (AMD EPYC, Intel Xeon)."]}